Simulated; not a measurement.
{"material": "amorphous Si₈₁Al₁₉ oxynitride with 48% N", "nominal_atomic_percent": {"Al": 7.49, "N": 29.07, "O": 31.5, "Si": 31.94}, "how_its_cells_were_made": "The learned potential PET-MAD-S 1.6 cooled 6 melts of about 102 atoms (starting temperature 3600 to 4200 K) at 80 to 91 K/ps, with its pressure corrected to DFT's, to 45% of their starting temperature, and then to 300 K in a few ps. VASP, in r²SCAN+rVV10 without spin, then relaxed each glass's atoms and volume at 0 K. Springs kept the hot anions from pairing. So fast a quench leaves more disorder than a real glass has, and the composition may really crystallise or unmix.", "cells": 6, "density": {"method": "The volume that VASP's r²SCAN+rVV10 gave after the learned potential's quench.", "known_error": "It was 4% from the measured density (root mean square) in 45 oxide glasses and dense films.", "g_per_cm3": 2.87}, "thermal_conductivity": {"method": "Calculated by the harmonic theory of Allen and Feldman, in r²SCAN+rVV10 without spin, by our plane-wave PAW DFT code. That relaxed each cell's atoms again at its volume, to 0.003 eV/Å, and found its force constants by perturbation theory, at 500 eV and Γ. They were interpolated to 4×4×4 wavevectors, with the long-ranged forces of the Born charges. A mode's diffusivity sums its couplings to the others by the heat flux, and we gave that sum's delta function a Gaussian's standard deviation of 1.6 to 1.7 meV, which is four spacings of the lower half of the modes. The modes have Bose–Einstein statistics, and the structure is frozen at every temperature. Anharmonicity, the long free paths of sound waves, any electrons' heat and a film's interfaces are left out.", "known_error": "It usually reads low, and it failed its check on films. For about 55 bulk oxide glasses at room temperature, it gave a median 0.8 of the measured value, and 0.65 to 1.1 for eight in ten. About a quarter of those were measured as diffusivities, which we multiplied by our own heat capacities. For 19 oxide and nitride films the median was 0.8 too, but that range was 0.5 to 1.6, and it predicted the changes between one laboratory's films no better than assuming none. In–Zn and In–Ga–Zn oxides read 0.45 to 0.75, and no oxide of Hf or Zr could be checked. Other temperatures are nearly unchecked, and the cold values can be much lower still, as Si₃N₄'s was at 100 K.", "numerical_tests": "In tests on three to fourteen oxide cells each, other k-points, a higher cutoff or HSE06 moved the value at 300 K by under 2%. Twice the atoms moved Al₂O₃'s by 2%, and SiO₂'s by −1 ± 8%. VASP's force constants, with our own sum, agreed within 3% in two cells.", "cautions": ["Some of these results are doubtful; see the notes after them."], "at_300_k_w_per_m_k": 1.2, "its_standard_error_over_the_cells": 0.01, "by_cell_at_300_k_w_per_m_k": {"1": 1.18, "2": 1.17, "3": 1.22, "4": 1.22, "5": 1.22, "6": 1.21}, "thermal_diffusivity_at_300_k_mm2_per_s": 0.585, "by_temperature_w_per_m_k": {"100 K": 0.471, "150 K": 0.737, "200 K": 0.939, "250 K": 1.09, "300 K": 1.2, "400 K": 1.36, "500 K": 1.46, "600 K": 1.52}, "notes_on_the_results": {"cautions": ["In cells 1, 2, 3, 4 and 6, halving or doubling the Gaussian changes the value at 100 K by 10 to 12%."]}}, "minimum_thermal_conductivity": {"method": "Cahill and Pohl's formula, for comparison, with the speeds of sound from Voigt's averages of VASP's r²SCAN+rVV10 elastic constants. For those a learned potential proposed how the ions follow a strain.", "known_error": "For about 75 oxides and nitrides, the value at 300 K was a median 1.0 times the measured one, and 0.7 to 1.6 for eight in ten. Such cells' Young's moduli average about a fifth under the measured ones, so the speeds are probably a tenth low.", "longitudinal_and_transverse_speeds_km_per_s": [8.41, 4.88], "at_300_k_w_per_m_k": 1.4, "at_high_temperature_w_per_m_k": 2.0}, "thermodynamics": {"method": "Our harmonic sums over the same r²SCAN+rVV10 modes of our DFT code, at constant volume.", "known_error": "They weren't checked against measurements. They leave out anharmonicity, expansion, the glass transition and the configurational entropy.", "heat_capacity_j_per_g_k": {"100 K": 0.197, "150 K": 0.354, "200 K": 0.494, "250 K": 0.615, "300 K": 0.717, "400 K": 0.869, "500 K": 0.97, "600 K": 1.04}, "vibrational_entropy_at_300_k_j_per_k_and_mole_of_atoms": 11.5, "zero_point_energy_mev_per_atom": 106.0}, "vibrations": {"method": "Our sums over the same harmonic r²SCAN+rVV10 modes and Allen–Feldman diffusivities of our DFT code, with the cells pooled. A participation ratio is 1 where all atoms share a mode's energy equally.", "known_error": "They weren't checked against measurements. In four cells of various glasses, VASP's wavenumbers agreed within about 5 cm⁻¹ (root mean square). So small a cell describes the lowest band poorly, and overstates a localised mode's participation ratio.", "columns": ["per cent of the modes", "their mean diffusivity in mm²/s", "per cent of the conductivity at 300 K", "their mean participation ratio at Γ", "per cent of the infrared intensity at Γ, by the Born charges of every cell"], "by_wavenumber_per_cm": {"0 to 100": [1.7, 1.696, 8.6, 0.3, 0.2], "100 to 200": [9.1, 0.848, 21.9, 0.47, 0.6], "200 to 300": [12.8, 0.68, 22.8, 0.47, 1.8], "300 to 400": [13.5, 0.607, 19.2, 0.49, 4.4], "400 to 500": [11.8, 0.486, 11.8, 0.46, 7.3], "500 to 600": [8.0, 0.417, 5.8, 0.42, 5.8], "600 to 700": [8.2, 0.346, 3.9, 0.37, 7.6], "700 to 800": [8.5, 0.25, 2.4, 0.31, 12.7], "800 to 900": [7.3, 0.197, 1.2, 0.22, 18.3], "900 to 1000": [6.9, 0.209, 0.9, 0.18, 19.1], "1000 to 1100": [6.7, 0.251, 0.8, 0.19, 13.7], "1100 to 1200": [4.3, 0.245, 0.4, 0.12, 6.4], "1200 to 1300": [1.2, 0.155, 0.1, 0.04, 2.3]}}, "dielectric_response": {"method": "Perturbation theory in r²SCAN+rVV10 by our DFT code, on a shifted 2×2×2 mesh, with the ions' part from the harmonic modes at Γ. One soft mode can dominate that part in a cell, so these are medians over every cell.", "known_error": "These weren't themselves checked against measurements. In 356 oxide cells both constants were a median 2% above those of a method in VASP, whose static constant erred by about 25% against measured oxides. That one was 1.6 to 1.8 times too high for five of nine films with much La or Zr, and only 0.4 to 0.6 of the four highest measured constants, those of Nb₂O₅, SrTa₂O₆, LaLuO₃ and a bismuth borate.", "electronic_dielectric_constant": 3.2, "static_dielectric_constant": 7.16, "mean_born_charges_e": {"Al": 2.77, "N": -2.23, "O": -1.89, "Si": 3.24}}, "run_times": ["r²SCAN+rVV10 relaxation, perturbation theory with a field and Allen–Feldman sums in our DFT code, 6 runs (99 to 104 atoms): 240 to 417 s each on 16 vCPUs (AMD EPYC)."]}